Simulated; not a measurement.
{"formula": "Pd6GaSe2", "space_group": "I4mm", "property": "plasma frequency and Fermi velocity", "method": {"name": "r²SCAN", "program": "The DFT code and BoltzTraP2 26.3.1", "known_error": "In our tests on 28 metals, its plasma frequencies missed the measured ones by 13% in the median and were mostly too high, most of all in the magnets Fe and FeSn, at 1.7 and 2.6 times the measured."}, "notes": ["BoltzTraP2 interpolated the bands from 335 irreducible k-points. The sums over the Fermi surface are at 300 K, without spin–orbit coupling. The plasma frequency is Drude's, unscreened. All electrons are taken to have one mean free path λ, which isn't calculated. Correlations that make electrons heavier are left out."], "structure": {"cell": {"a": 3.934, "c": 19.822}, "sites": [["Pd", "2a", 0, 0, 0], ["Pd", "2a", 0, 0, 0.2945], ["Pd", "4b", 0, 0.5, 0.0959], ["Pd", "4b", 0, 0.5, 0.4038], ["Ga", "2a", 0, 0, 0.4978], ["Se", "2a", 0, 0, 0.1723], ["Se", "2a", 0, 0, 0.8176]], "relaxed_in": "r²SCAN", "starting_structure": "a calculated one, made by putting other elements into a structure from the Materials Project or the Crystallography Open Database and relaxing it with the learned potential PET-OMat"}, "values": {"plasma_frequency_eV": 2.8, "rms_fermi_velocity_1e5_m_per_s": 3.45, "resistivity_times_mean_free_path_1e-16_ohm_m2": 22.8, "lowest_plasma_frequency_eV": 1.87, "highest_plasma_frequency_eV": 3.16, "resistivity_times_mean_free_path_along_best_axis_1e-16_ohm_m2": 17.7, "resistivity_times_mean_free_path_along_worst_axis_1e-16_ohm_m2": 53.9}, "ground_state": {"method": "r²SCAN", "program": "dft", "energy_above_hull_meV_per_atom": 35, "magnetic_order": "none"}, "notes_on_the_results": {"notes": ["The plasma frequency is 3.16 eV in the ab plane and 1.87 along c, with a root mean square of 2.80. On their own k-mesh, these sums have 0.43 states per eV and atom at the Fermi level.", "The resistivity times λ is 17.7 × 10⁻¹⁶ Ω m² in the ab plane and 53.9 along c, with a harmonic mean of 22.8."]}, "run_times": {"this_property": ["r²SCAN single point with band energies (9 atoms, 288 k-points, bands at 65 k-points): 27 s on 4 vCPUs (AMD EPYC).", "r²SCAN single point with band energies, 4 runs (9 atoms, 288 k-points): from 17 s (bands at 157 k-points) to 34 s (bands at 320 k-points) on 16 vCPUs (AMD EPYC), summing to 99 s.", "BoltzTraP2, band interpolation and Boltzmann transport, 3 runs (9 atoms, 6 bands): from 3 s (65 irreducible k-points) to 3 s (335 irreducible k-points) on 4 vCPUs (AMD EPYC), summing to 9 s.", "Together these used 29 vCPU-minutes."]}}